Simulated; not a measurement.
{"formula": "K3LiNiO4", "space_group": "C2/c", "property": "refractive index and optical absorption", "method": {"name": "r²SCAN+U by independent particles, moved to HSE06's gap, without excitons, local fields, phonons or spin–orbit coupling", "program": "dft", "known_error": "We have no test on magnets, and in our tests on 54 other crystals with direct gaps over 1.2 eV, it missed the refractive index measured below the gap by 3% on average."}, "notes": ["HSE06 can hold up moments and open a false gap in a compound that is really a metal, as many with one d electron or a mixed valence are.", "The onsets share the error of HSE06's gap. In our tests on 44 magnetic insulators of 3d metals, HSE06 missed the measured gap, mostly an edge of absorption, by 0.7 eV on average, and was usually too wide.", "Coordinates of k are in the reciprocal axes of the conventional cell.", "The remaining notes are on the crystal's structure and ground state.", "In our tests on oxides, the gap in r²SCAN with a U missed measured ones by 0.5 eV on average, and was about as often too wide as too narrow.", "r²SCAN+U can choose the wrong magnetic order, or give one to a crystal that really has none."], "caution": "Some of these results are doubtful; see the notes after them.", "structure": {"cell": {"a": 10.466, "b": 9.425, "c": 5.717, "beta": 104.36}, "sites": [["K", "4e", 0, 0.0962, 0.25], ["K", "8f", 0.1559, 0.4105, 0.4892], ["Li", "4e", 0, 0.7735, 0.25], ["Ni", "4c", 0.25, 0.25, 0], ["O", "8f", 0.0951, 0.3191, 0.0308], ["O", "8f", 0.1627, 0.1355, 0.7591]], "relaxed_in": "r²SCAN+U (U = 2.4 eV on Ni)", "starting_structure": "a calculated one from the Open Quantum Materials Database"}, "values": {"refractive_index_at_long_wavelengths": 2.17, "electronic_permittivity": 4.7, "refractive_index_at_589_nm": 1.53, "refractive_index_at_589_nm_by_polarisation": {"at 49° from a": 1.2, "at 34° from c": 1.58, "along b": 1.89}, "birefringence_at_long_wavelengths": 0.517, "birefringence_at_589_nm": 0.687, "abbe_number": null, "onset_of_direct_absorption_at_1_per_μm_eV": 1.5, "onset_above_band_gap_eV": 0.03, "onset_of_direct_absorption_at_10_per_μm_eV": 1.57, "direct_absorption_at_589_nm_per_μm": 29, "efficiency_of_an_ideal_solar_cell_0.5_μm_thick_by_direct_absorption_percent": 27.9}, "ground_state": {"method": "r²SCAN+U", "program": "dft", "energy_above_hull_meV_per_atom": 57, "magnetic_order": "ferromagnetic", "kind_of_order_is_decided_in_this_method": false}, "notes_on_the_results": {"notes": ["Every transition is moved up by 0.83 eV, which makes the least direct gap 1.48 eV, as in HSE06. That is also its band gap.", "The transition across r²SCAN+U's least direct gap, at the zone-boundary point k = (1, 0, 0), is forbidden or nearly so: its Kane energy 2|p|²/m is under 0.01 eV. No transition at that point up to 3.0 eV higher has a mean Kane energy of 1 eV. But absorption is strong just above that gap, so the transition across the least direct gap doesn't describe the edge.", "The polarisations' onsets lie close together: their spread, from where one reaches 1 per μm to where all do, is 0.06 eV.", "Up to 8 eV, the mean ε₂, smoothed by 0.1 eV, has peaks of 6.7 at 1.9 eV, 4.6 at 3.4 eV, 5.0 at 5.6 eV and 3.9 at 6.4 eV.", "Light of 589 nm lies above the direct gap, so the index there is the real part of a complex one, which we haven't tested and which can change fast with the wavelength. The mean index doesn't rise from 656 nm to 486, where it is 2.59 and 1.45, so it has no Abbe number.", "Sunlight (AM1.5G) offers 29.7 mA/cm² above the band gap of 1.48 eV, of which a film 500 nm thick on a mirror, with no reflection at its front, absorbs 25.7. With only the radiative loss of a perfect absorber with that gap, a film's efficiency would be 27.9%. That is as uncertain as the absorption near the edge.", "The shift exceeds the gap that it corrects, so the strength of the absorption near the edge is uncertain. Where that absorption is strong, the index is uncertain too, even at long wavelengths. In a magnet one shift for all transitions is crude, and those within an ion's own shell, which colour many such crystals, are missing.", "The remaining notes are on the crystal's structure and ground state.", "The magnetic order is undecided, since the lowest states are too close to rank with confidence.", "The gap depends on the order: in r²SCAN+U and on the same k-points, another state, with opposed spins and no net moment, has a gap that is 0.14 eV wider."]}, "run_times": {"this_property": ["HSE06 single point with band energies (18 atoms, 36 k-points, bands at 6 k-points, spin-polarised): 2.8 min on 16 vCPUs (Intel Xeon).", "r²SCAN+U single point with independent-particle optics (18 atoms, 144 k-points, 142 bands, k·p interpolation between the k-points, spin-polarised): 82 s on 16 vCPUs (Intel Xeon).", "r²SCAN+U single point with independent-particle optics (18 atoms, 144 k-points, 1 k-point for the optics, 34 empty bands, spin-polarised): 73 s on 16 vCPUs (Intel Xeon).", "Together these used 86 vCPU-minutes."]}}